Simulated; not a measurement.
{"material": "amorphous Ta₀.₈Sr₀.₂O₂.₂ on GaN", "family": "amorphous insulators on GaN and silicon carbide", "design": {"channel": "GaN", "host": "Ta", "guest": "Sr", "share": 0.2, "nitrogen": 0}, "what": "one cell of amorphous Ta₀.₈Sr₀.₂O₂.₂", "formula": "Sr6Ta24O66", "method": "Quenched from the melt with the learned potential PET-MAD, which also gave the vibrations, and relaxed with its cell in r²SCAN (our DFT code). The gap with vibrations is from one snapshot, so its difference from the gap at rest is noisy. A gap is at Γ. It passes over one filled level for every 20 anions, and up to as many empty ones that are spread over fewer than ten atoms. The optical permittivity is from r²SCAN in VASP.", "check_against_measurements": {"summary": "Barriers for holes were compared with 18 photoemission values from three groups, mostly of simple oxides on GaN. A change of insulator within one group's values was 0.63 eV off, against 1.03 eV for predicting no change, but among the metal oxides alone it was hardly better than predicting no change. Barriers for electrons failed the same check (1.6 eV off, no better than no change), and oxynitrides, the interface's own dipole and the other properties are unchecked.", "properties": {"barrier for holes": {"bar": "missed, with an error in a change of 0.63 eV, where 0.5 was allowed and predicting no change gives 1.03", "least_change_taken_as_resolved": "0.65 eV"}}, "failed": {"barrier for electrons": "an error in a change of 1.63 eV, against a bar of 0.50 and 1.60 for predicting no change"}}, "known_limit": "Against 12 measured cases on GaN and SiC, ten of this method's conduction edges were within about 0.8 eV, as often high as low. MgO's was about 3 eV too low, and that of an oxide of Al and Ti 1.5 eV too high. So a change in the barrier for electrons between insulators was no better than predicting none.", "caveats": ["By our own rule, a cell is partly crystallised if its cations' strongest Bragg peak is over half a perfect crystal's. Glassy ones have 0.15 to 0.4 of it, and some lie between.", "The hybrid's gaps of these glasses can miss those of real films by about 2 eV either way. Silica's is 9.9 eV against a measured 8.9 (Afanas'ev and Stesmans, 2000), and MgO's barriers on GaN are 2.3 eV for holes and 0.1 for electrons, against a measured 1.2 and 2.8 (Supardan and colleagues, 2019)."], "quench_ps": 13.8, "partly_crystallised": false, "density_g_cm3": 6.242, "optical_permittivity_zz": 3.428, "gap_ev": {"r2scan": 4.251, "hse06": 5.32, "dielectric_dependent_pbe0": 6.477, "dielectric_dependent_pbe0_with_vibrations": 6.374}, "cations": {"Sr": {"anions_around": 6.667, "median_bond_angstrom": 2.54}, "Ta": {"anions_around": 5.5, "median_bond_angstrom": 1.944}}, "largest_force_left_ev_angstrom": 0.02, "structure_from_learned_potential": {"lattice_angstrom": [[11.648, 0.0, 0.0], [0.0, 11.648, 0.0], [0.0, 0.0, 11.648]], "sites_fractional": [["Sr", 0.3284, 0.9032, 0.6359], ["O", 0.7735, 0.5178, 0.543], ["O", 0.7993, 0.8481, 0.3124], ["O", 0.1818, 0.2594, 0.1917], ["Ta", 0.6582, 0.0156, 0.6672], ["Ta", 0.8175, 0.8913, 0.9211], ["Ta", 0.4649, 0.4393, 0.3817], ["Ta", 0.9367, 0.1969, 0.457], ["O", 0.8703, 0.6567, 0.771], ["O", 0.0888, 0.6217, 0.5879], ["O", 0.1967, 0.3214, 0.7042], ["Ta", 0.8304, 0.5245, 0.3784], ["O", 0.5965, 0.5929, 0.1459], ["O", 0.724, 0.4847, 0.7386], ["O", 0.5169, 0.7288, 0.9793], ["Ta", 0.7204, 0.1302, 0.086], ["Ta", 0.5159, 0.8047, 0.8288], ["O", 0.6803, 0.925, 0.8456], ["Sr", 0.6241, 0.3376, 0.8586], ["O", 0.9587, 0.6108, 0.4016], ["O", 0.9754, 0.3981, 0.624], ["O", 0.0273, 0.1665, 0.7761], ["O", 0.7572, 0.4944, 0.9994], ["O", 0.6749, 0.0701, 0.2198], ["O", 0.0551, 0.8289, 0.4054], ["Sr", 0.1371, 0.4846, 0.0508], ["O", 0.4783, 0.5211, 0.5224], ["O", 0.1585, 0.0116, 0.706], ["Ta", 0.2095, 0.1616, 0.7467], ["Ta", 0.9412, 0.2701, 0.8757], ["Sr", 0.9692, 0.9484, 0.2544], ["O", 0.3476, 0.1353, 0.6584], ["O", 0.4393, 0.325, 0.7416], ["O", 0.597, 0.1494, 0.7422], ["Ta", 0.4546, 0.0315, 0.0236], ["Ta", 0.4942, 0.2224, 0.6161], ["O", 0.7161, 0.9417, 0.5261], ["Ta", 0.9997, 0.7357, 0.5147], ["O", 0.3574, 0.754, 0.5039], ["O", 0.8399, 0.1926, 0.9709], ["Ta", 0.7172, 0.8056, 0.4398], ["O", 0.3332, 0.5757, 0.0775], ["O", 0.2428, 0.1441, 0.8974], ["O", 0.4571, 0.2896, 0.4717], ["O", 0.6323, 0.3262, 0.6029], ["O", 0.3345, 0.3919, 0.3004], ["Ta", 0.876, 0.5815, 0.9208], ["O", 0.8342, 0.7358, 0.552], ["O", 0.9966, 0.0768, 0.55], ["O", 0.8188, 0.4806, 0.2222], ["O", 0.8062, 0.2016, 0.561], ["O", 0.6023, 0.404, 0.3024], ["Ta", 0.7902, 0.3617, 0.6148], ["O", 0.4319, 0.9457, 0.8918], ["Ta", 0.677, 0.4484, 0.1415], ["Ta", 0.4837, 0.6812, 0.4593], ["O", 0.8052, 0.9768, 0.0571], ["O", 0.5389, 0.9088, 0.6868], ["O", 0.8811, 0.1231, 0.3335], ["O", 0.5666, 0.0951, 0.5408], ["O", 0.5037, 0.9301, 0.1238], ["O", 0.5658, 0.804, 0.3733], ["O", 0.0923, 0.4686, 0.2537], ["O", 0.8487, 0.3568, 0.433], ["O", 0.3293, 0.101, 0.0937], ["Ta", 0.7368, 0.632, 0.6728], ["O", 0.2254, 0.5314, 0.7339], ["Ta", 0.1225, 0.4635, 0.6192], ["Sr", 0.6664, 0.1998, 0.3765], ["Ta", 0.3354, 0.4352, 0.804], ["O", 0.6211, 0.7023, 0.5606], ["Ta", 0.174, 0.3619, 0.324], ["O", 0.1944, 0.4331, 0.4828], ["O", 0.959, 0.9265, 0.8557], ["O", 0.9937, 0.6271, 0.0056], ["Ta", 0.4753, 0.5727, 0.0242], ["O", 0.0677, 0.2667, 0.9867], ["O", 0.7219, 0.6389, 0.3631], ["Ta", 0.1744, 0.1627, 0.0626], ["O", 0.4562, 0.5267, 0.8634], ["O", 0.7991, 0.744, 0.9764], ["O", 0.8193, 0.293, 0.7655], ["O", 0.6385, 0.7015, 0.7793], ["O", 0.0855, 0.0463, 0.1052], ["O", 0.4482, 0.5945, 0.3245], ["Sr", 0.6494, 0.7929, 0.1658], ["O", 0.5425, 0.4137, 0.043], ["O", 0.9544, 0.4366, 0.8849], ["Ta", 0.9846, 0.9967, 0.6965], ["O", 0.0805, 0.255, 0.4079], ["O", 0.7165, 0.2826, 0.1404], ["O", 0.5845, 0.134, 0.9971], ["O", 0.823, 0.0203, 0.7059], ["O", 0.2761, 0.3811, 0.9331], ["O", 0.3904, 0.751, 0.7639], ["O", 0.0086, 0.8517, 0.6367]]}, "structure_after_r2scan": {"lattice_angstrom": [[11.691, -0.057, 0.404], [-0.057, 11.434, 0.44], [0.404, 0.44, 11.82]], "sites_fractional": [["Sr", 0.3309, 0.8991, 0.6293], ["O", 0.7895, 0.5205, 0.5498], ["O", 0.8076, 0.8492, 0.3117], ["O", 0.1822, 0.304, 0.1729], ["Ta", 0.6609, 0.0174, 0.6703], ["Ta", 0.8047, 0.8945, 0.8933], ["Ta", 0.4681, 0.441, 0.3811], ["Ta", 0.9377, 0.2055, 0.4728], ["O", 0.8662, 0.6517, 0.7485], ["O", 0.0802, 0.6073, 0.5795], ["O", 0.1956, 0.3136, 0.7112], ["Ta", 0.8247, 0.5302, 0.379], ["O", 0.6058, 0.5902, 0.1354], ["O", 0.702, 0.4791, 0.7386], ["O", 0.5142, 0.7281, 0.9797], ["Ta", 0.7212, 0.1244, 0.084], ["Ta", 0.5074, 0.8124, 0.8318], ["O", 0.6547, 0.9295, 0.8396], ["Sr", 0.6082, 0.3239, 0.8644], ["O", 0.9507, 0.6231, 0.3915], ["O", 0.9833, 0.3673, 0.6097], ["O", 0.0257, 0.1586, 0.7771], ["O", 0.7824, 0.4892, 0.0017], ["O", 0.701, 0.0515, 0.2238], ["O", 0.0633, 0.8338, 0.4079], ["Sr", 0.1462, 0.5063, 0.0586], ["O", 0.4802, 0.5164, 0.5206], ["O", 0.1598, 0.996, 0.7126], ["Ta", 0.2032, 0.15, 0.7536], ["Ta", 0.9442, 0.2714, 0.8646], ["Sr", 0.9782, 0.9658, 0.2689], ["O", 0.3463, 0.1281, 0.6648], ["O", 0.4327, 0.3212, 0.7491], ["O", 0.5916, 0.1444, 0.7441], ["Ta", 0.4489, 0.033, 0.0285], ["Ta", 0.4895, 0.2212, 0.6214], ["O", 0.7219, 0.9555, 0.5215], ["Ta", 0.9952, 0.7287, 0.5102], ["O", 0.3591, 0.7459, 0.5102], ["O", 0.8446, 0.1889, 0.9747], ["Ta", 0.7174, 0.8201, 0.4424], ["O", 0.3426, 0.5606, 0.0938], ["O", 0.2332, 0.1329, 0.9005], ["O", 0.4491, 0.2933, 0.4822], ["O", 0.6271, 0.3306, 0.6019], ["O", 0.3472, 0.3897, 0.3001], ["Ta", 0.8871, 0.5841, 0.9009], ["O", 0.8299, 0.7444, 0.5468], ["O", 0.0023, 0.0809, 0.5629], ["O", 0.8192, 0.4822, 0.2271], ["O", 0.7988, 0.1898, 0.5809], ["O", 0.6056, 0.4006, 0.3037], ["Ta", 0.7803, 0.3565, 0.6213], ["O", 0.4283, 0.9492, 0.903], ["Ta", 0.6892, 0.4467, 0.1407], ["Ta", 0.4879, 0.6808, 0.4595], ["O", 0.774, 0.965, 0.0296], ["O", 0.5355, 0.9116, 0.6791], ["O", 0.8859, 0.128, 0.3596], ["O", 0.5686, 0.103, 0.5456], ["O", 0.4871, 0.9289, 0.1365], ["O", 0.5703, 0.8202, 0.3775], ["O", 0.1152, 0.5045, 0.2635], ["O", 0.8374, 0.3552, 0.4402], ["O", 0.3326, 0.1272, 0.0862], ["Ta", 0.7269, 0.6315, 0.673], ["O", 0.2276, 0.5233, 0.7241], ["Ta", 0.1244, 0.4491, 0.6163], ["Sr", 0.6798, 0.1893, 0.3724], ["Ta", 0.3303, 0.4324, 0.8076], ["O", 0.6188, 0.7013, 0.5592], ["Ta", 0.1829, 0.3774, 0.3182], ["O", 0.2034, 0.4257, 0.4822], ["O", 0.9645, 0.9231, 0.8603], ["O", 0.0091, 0.6291, 0.9684], ["Ta", 0.4812, 0.565, 0.0246], ["O", 0.0584, 0.274, 0.9742], ["O", 0.7106, 0.6381, 0.3676], ["Ta", 0.1803, 0.1959, 0.0563], ["O", 0.4449, 0.5211, 0.8715], ["O", 0.7993, 0.7383, 0.9446], ["O", 0.8094, 0.2885, 0.772], ["O", 0.6312, 0.7064, 0.7765], ["O", 0.0946, 0.0789, 0.1244], ["O", 0.4575, 0.6048, 0.3249], ["Sr", 0.6457, 0.7974, 0.1744], ["O", 0.5571, 0.4114, 0.0443], ["O", 0.9581, 0.4407, 0.846], ["Ta", 0.9952, 0.9755, 0.6991], ["O", 0.0767, 0.2661, 0.3956], ["O", 0.7136, 0.2752, 0.1434], ["O", 0.5838, 0.1343, 0.0059], ["O", 0.8226, 0.9807, 0.7219], ["O", 0.2627, 0.3691, 0.94], ["O", 0.3793, 0.7603, 0.7787], ["O", 0.0127, 0.836, 0.6352]]}, "run_times": ["r²SCAN and HSE06 on the channel's crystal in our DFT code (4 atoms): 11 s on 16 vCPUs (Intel Xeon).", "melt, quench and vibrations of the glass with PET-MAD, 6 runs (96 atoms): 1,939 to 2,238 s each on 4 vCPUs (AMD EPYC).", "r²SCAN relaxation of the glass in our DFT code, 6 runs (96 atoms): 175 to 608 s each on 16 vCPUs (AMD EPYC, Intel Xeon).", "levels of the glass in our DFT code, once with HSE06 and twice with dielectric-dependent PBE0, 6 runs (96 atoms): 215 to 542 s each on 16 vCPUs (AMD EPYC, Intel Xeon).", "melt and quench of the insulator on the channel with PET-MAD, 10 runs (273 atoms): 1,073 to 4,986 s each on 16 vCPUs (AMD EPYC).", "r²SCAN relaxation of the stack in our DFT code, 10 runs (363 atoms): 387 to 642 s each on 16 vCPUs (AMD EPYC, Intel Xeon)."]}